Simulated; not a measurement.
{"formula": "AgNiIrF6", "space_group": "P-31c", "property": "altermagnetism and spin splitting", "method": {"name": "r²SCAN+U (U = 2.4 eV on Ni)", "program": "dft", "known_error": "Its classing of a given order agreed with a second analysis for all 137 antiferromagnets in our tests, so it is as sure as the calculated order and structure."}, "notes": ["These values belong to the calculated collinear order, which may well not be the real one, and another order would have others.", "The values leave out spin–orbit coupling.", "The remaining notes are on the crystal's structure and ground state.", "In our tests on five chlorides and bromides, the gap in r²SCAN with a U was up to 1.5 eV too narrow. We have tested no fluoride, whose gap may be several eV too narrow.", "With spin–orbit coupling a gap in r²SCAN+U is usually too narrow, so it needn't be nearer the real one than the gap without.", "r²SCAN+U can choose the wrong magnetic order, or give one to a crystal that really has none."], "caution": "The crystal's structure or ground state is in some doubt; see the notes after the results.", "structure": {"cell": {"a": 5.334, "c": 10.361}, "sites": [["Ag", "2b", 0, 0, 0], ["Ni", "2c", "1/3", "2/3", 0.25], ["Ir", "2d", "2/3", "1/3", 0.25], ["F", "12i", -0.0001, 0.3557, 0.6482]], "relaxed_in": "r²SCAN+U (U = 2.4 eV on Ni)", "starting_structure": "a calculated one from the Alexandria database"}, "values": {"is_altermagnet": false, "largest_spin_moment_within_a_sphere_μB": 1.75}, "ground_state": {"method": "r²SCAN+U", "program": "dft", "energy_above_hull_meV_per_atom": 51, "magnetic_order": "antiferromagnetic", "kind_of_order_is_decided_in_this_method": false}, "notes_on_the_results": {"notes": ["In the calculated order, spins are parallel out to 5.33 Å, and opposed in all of the Ni–Ni pairs at 6.03 Å and in all at 8.05 Å. The real crystal's pattern can be another.", "It isn't an altermagnet, since an inversion takes one spin's atoms to the other's, which makes the two spins' bands the same at every k-point. None of the orders that were searched is one.", "The remaining notes are on the crystal's structure and ground state.", "The magnetic order is undecided, since the lowest states are too close to rank with confidence.", "The gap depends on the order: in r²SCAN+U and on the same k-points, another state, with a net moment of 2.0 μB per formula unit, has a gap that is 0.05 eV narrower."]}}